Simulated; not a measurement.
{"formula": "Bi3InS6", "space_group": "R3m", "property": "Pockels effect", "method": {"name": "r²SCAN perturbation theory for χ⁽²⁾, the Raman tensors and the Born charges, and r²SCAN+rVV10 finite displacements for the vibrations at Γ, in a clamped cell at 0 K and at low optical frequency", "program": "The DFT code, with our own scripts for combining those by Veithen, Gonze and Ghosez's formula", "known_error": "In our tests on three crystals whose gaps in r²SCAN are under 1.5 eV, CdSe's r was 0.9 times the measured one, GaAs's 1.4 times, and CuCl's had the wrong sign."}, "notes": ["r is in Voigt's notation, with x along a and z along c. Symmetry gives the entries that aren't listed, and all change sign in the inverted crystal.", "Each largest value is over all polarisations of the light and directions of the field. The field's sense, which isn't given, is the one that makes r positive, and its parts' signs follow that.", "A field E changes the refractive index n by −n³rE/2.", "If spin–orbit coupling, which this response leaves out, makes the real gap narrower than r²SCAN's is without it, the electrons' response is probably larger, and if it closes or inverts the gap these values don't hold.", "Where a cation has a lone pair, as Pb, Bi and Sn can, r²SCAN can greatly overstate the polar distortion, as it did in PbTiO₃ and Sn₂P₂S₆.", "The tests that give the known error had no compound of Bi.", "The remaining notes are on the crystal's structure and ground state.", "The ground state's two gaps alone don't show whether spin–orbit coupling has inverted the bands.", "Without spin–orbit coupling, the gap in r²SCAN+rVV10 of a compound of Pb, Bi or Po can be far wider than the real one, as it is in PbTe and Bi₂Te₃.", "With spin–orbit coupling a gap in r²SCAN+rVV10 is usually too narrow, unless the bands are inverted, so it needn't be nearer the real one than the gap without."], "caution": "The crystal's structure or ground state is in some doubt; see the notes after the results.", "structure": {"cell": {"a": 3.96, "c": 55.661}, "sites": [["Bi", "3a", 0, 0, 0], ["Bi", "3a", 0, 0, 0.1031], ["Bi", "3a", 0, 0, 0.5041], ["In", "3a", 0, 0, 0.6022], ["S", "3a", 0, 0, 0.197], ["S", "3a", 0, 0, 0.2993], ["S", "3a", 0, 0, 0.41], ["S", "3a", 0, 0, 0.6927], ["S", "3a", 0, 0, 0.8034], ["S", "3a", 0, 0, 0.915]], "relaxed_in": "r²SCAN+rVV10", "starting_structure": "a calculated one, made by putting other elements into a structure from the Materials Project or the Crystallography Open Database and relaxing it with the learned potential PET-OMat"}, "values": {"largest_r_pm_per_V": 1.7, "largest_n3r_pm_per_V": 45.4, "largest_n3r_over_the_permittivity_along_the_field_pm_per_V": 3.54, "of_the_largest_r": {"light_polarised": "along c", "field": "along c", "electrons_part_pm_per_V": 0.46, "ions_part_pm_per_V": 1.25, "clamped_permittivity_along_the_field": 9.85, "vibrations_that_give_most": [{"frequency_cm-1": 233, "part_pm_per_V": 1.2, "kinetic_energy": "80% on S and 13% on In"}, {"frequency_cm-1": 93, "part_pm_per_V": 0.19, "kinetic_energy": "43% on In, 37% on Bi and 20% on S"}]}, "of_the_largest_n3r": {"light_polarised": "at θ = 64° from z and φ = 30° from x", "field": "at θ = 75° from z and φ = −150° from x", "refractive_index": 3.27, "r_pm_per_V": 1.3, "electrons_part_pm_per_V": -0.45, "ions_part_pm_per_V": 1.75, "vibrations_that_give_most": [{"frequency_cm-1": 101, "part_pm_per_V": 1.76, "kinetic_energy": "84% on S and 15% on Bi"}, {"frequency_cm-1": 220, "part_pm_per_V": 0.44, "kinetic_energy": "97% on S"}]}, "r_pm_per_V": {"r33": -1.7, "r51": 0.86, "r22": -0.71, "r13": -0.01}, "electrons_parts_pm_per_V": {"r33": -0.46, "r51": -0.34, "r22": 0.33, "r13": -0.21}, "ions_parts_pm_per_V": {"r33": -1.25, "r51": 1.2, "r22": -1.04, "r13": 0.2}, "refractive_indices_for_light_polarised": {"across c": 3.456, "along c": 2.735}}, "ground_state": {"method": "r²SCAN+rVV10", "program": "dft", "energy_above_hull_meV_per_atom": 42, "magnetic_order": "none"}, "notes_on_the_results": {"notes": ["The electrons' response keeps r²SCAN's own gap, which is about 1.3 eV on its k-mesh, though a mesh can miss the band edges. The cell is clamped, as above its acoustic resonances, so the part that a piezoelectric strain adds is left out.", "An error of 0.06 eV/Å² in the force constants could change the r in the largest n³r by up to about 0.18 pm/V.", "The ratio of n³r to the clamped permittivity along the field is largest for about the same light and field as r.", "The remaining notes are on the crystal's structure and ground state.", "The crystal's relaxation moved far from the starting structure."]}, "run_times": {"this_property": ["r²SCAN DFPT Raman tensors and χ⁽²⁾ with their ground state (10 atoms, 49 k-points, 392-point k-mesh for the density and further k-points of its own for the field's response): 9.4 min on 16 vCPUs (AMD EPYC).", "r²SCAN+rVV10 finite-difference Γ-point phonons with their ground state (10 atoms, 121 k-points): 2.0 min on 16 vCPUs (AMD EPYC).", "r²SCAN DFPT permittivity and Born charges with their ground state (10 atoms, 121 k-points, further k-points of its own for the field's response): 49 s on 16 vCPUs (AMD EPYC).", "Together these used 3.3 vCPU-hours."]}}